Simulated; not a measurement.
{"formula": "Ca4In3", "space_group": "R-3m", "property": "optical response and colour of a metal", "method": {"name": "r²SCAN", "program": "dft", "known_error": "In our tests on 21 metals, its reflectance near 633 nm missed the measured one by 4 percentage points in the median, but by 19 to 28 in copper, TiN and AuAl₂, and in an earlier test by 38 in VN."}, "notes": ["The spectrum is that of independent particles, without local fields or spin–orbit coupling. The free electrons' damping isn't calculated, but taken as 0.1 eV. The transitions between bands are smeared by 0.1 eV, and their lifetimes, which would smooth peaks and dips, are left out.", "A reflectance is a flat surface's at normal incidence, and the colour is that of its mirror reflection in daylight. They and ε are means over polarisations. The film is free-standing and has that mean ε, and the sunlight is AM1.5G. The sphere is far smaller than the wavelength, and a value for a range is a mean over photon energy.", "The lowest plasmon is taken as the first energy at which ε₁ rises through zero with an ε₂ under 2, or under 5 if that zero is sharp. The strongest peak of energy loss can lie far higher. Over 8 eV ε₁ often grazes zero, so the plasmon can be many eV wide, and another zero could have counted. Its energy hasn't been tested against measurement."], "caution": "The crystal's structure or ground state is in some doubt; see the notes after the results.", "structure": {"cell": {"a": 5.395, "c": 26.554}, "sites": [["Ca", "6c", 0, 0, 0.1259], ["Ca", "6c", 0, 0, 0.3766], ["In", "3a", 0, 0, 0], ["In", "6c", 0, 0, 0.2516]], "relaxed_in": "r²SCAN", "starting_structure": "a calculated one from the Alexandria database"}, "values": {"unscreened_plasma_energy_of_free_electrons_eV": 2.67, "least_unscreened_plasma_energy_over_polarisations_eV": 2.32, "polarisation_of_plasmon_and_onset": "across c", "lowest_plasmon_eV": 10.21, "interband_onset_eV": null, "reflectance_percent": {"450 nm": 54, "550 nm": 60, "633 nm": 62, "650 nm": 61}, "permittivity_at_633_nm": {"ε1": -8.1, "ε2": 16}, "interband_ε2": {"0.5 eV": 62, "0.75 eV": 36, "1 eV": 36, "1.25 eV": 33, "1.5 eV": 23, "2 eV": 15, "3 eV": 6.5, "5 eV": 3.9}, "plasmonic_quality_−ε1/ε2_at_633_nm": 0.51, "colour_CIELAB": {"L*": 82, "a*": -1, "b*": 5, "C*": 5}, "sunlight_absorbed_by_an_opaque_piece_percent": 39, "daylight_through_a_10_nm_film_percent": 33, "width_of_hyperbolic_range_eV": 0.0, "absorption_of_a_small_sphere_in_water_um2_per_um3": {"400 to 700 nm": 28, "700 to 1350 nm": 5.4}, "mean_interband_ε2_from_800_to_2500_nm": 36}, "ground_state": {"method": "r²SCAN", "program": "dft", "energy_above_hull_meV_per_atom": 59, "magnetic_order": "none"}, "notes_on_the_results": {"notes": ["The free electrons' plasma energy is 2.67 eV (2.8 across c and 2.3 along c). The plasmon is given for light polarised across c, where the crystal conducts best. That polarisation's ε₁ first rises through zero at 0.71 eV, but with an ε₂ of 35 that is too damped to count as a plasmon. The lowest zero that is sharp, or has little loss, is the plasmon at 10.21 eV.", "Up to 8 eV, the mean ε₂ of the transitions between bands has a local peak of 70 at 0.4 eV. For light polarised across c, the ε₂ of the transitions between bands is already over 1 at 0.3 eV, the lowest energy that is looked at, so no onset is given. A clear window, in which it stays under 1 just above the plasmon, is looked for only where the plasmon lies under 5 eV.", "At 633 nm, depending on the polarisation, it reflects 61% across c and 64% along c, a contrast of 3 points.", "The absorption of a small sphere of it in water has no strong, clear peak between 0.5 and 5 eV, but rises to 112 μm² per μm³ by 5 eV. The sphere's plasmon needs ε₁ near −3.5 and a small ε₂.", "From 0.3 eV, the lowest energy that is looked at, to 0.71 eV, ε₁ is negative for one polarisation and positive for another. But to count as hyperbolic it has to be larger in size than ε₂ in both, and no such range is 0.05 eV wide. Within that stretch it comes nearest at 0.47 eV, where ε is −15 + 71i across c and 19 + 76i along c.", "The remaining notes are on the crystal's structure and ground state.", "Another structure of this formula, one from Alexandria in space group R-3, lies 35 meV per atom below the crystal."]}, "run_times": {"this_property": ["r²SCAN single point with independent-particle optics (7 atoms, 256 k-points, 121 bands, k·p interpolation between the k-points): 38 s on 4 vCPUs (AMD EPYC)."]}}